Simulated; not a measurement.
{"film": "amorphous In–Ga–Zn oxide (In:Ga:Zn = 3:1:2)", "defect": "one H in an oxygen vacancy", "method": "Plane-wave PAW DFT in VASP 6.6.1, with the potentials In_d, Ga_d_GW, Zn, O and H, at 450 eV, in a periodic amorphous cell of about 72 metal atoms, made self-consistent at the one k-point (¼, ¼, ¼). Each run begins with a rough one in PBEsol, which in a charged cell gives a BRMIX warning, as it starts from neutral atoms. Every run is a single point at a structure that r²SCAN relaxed in our DFT code, in a cell that a learned potential had quenched. A defect's structure is a minimum from a search about one site. It needn't be the lowest there, nor its charge the stable one. The cell has one defect for about 100 O, and a uniform background cancels any charge. Its O are matched to the perfect film's by the least movement, which also names any vacant site, and a distance from the defect is from the nearest of that site and its H. r²SCAN and LAK are meta-GGAs, and HSE06 is a screened hybrid. A quadrupole coupling, as NMR sees it, is C_Q = eQV_zz/h, where V_zz is the largest principal value in size of the electric field gradient at the nucleus, with the atoms at rest and no spin. η is that tensor's asymmetry, from 0 to 1, and near 1 the sign of C_Q means little. Q is 2.85783 for ²H, −25.58 for ¹⁷O, 772 for ¹¹⁵In, 107 for ⁷¹Ga and 122 for ⁶⁷Zn, in mb (Pyykkö, Mol. Phys. 116, 1328, 2018), the last good to 8%. The cores are frozen, so their polarisation is left out. The atoms described are any H, any hydroxyl's O, the nearest metal to any H on metal and, where electrons are trapped, the nearby metal or pair of metals whose spheres gain most s electrons in r²SCAN. Beside an H, those must also match the metals that hold the electrons in our DFT code. If that leaves no O or no metal, the most changed one is added, which is that within 4 Å whose 1s level the defect moves most, up or down. In, Ga and Zn count as bonded to O within 2.65, 2.35 and 2.5 Å, and to H within 2.45, 2.2 and 2.25, and H to O within 1.3.", "film's_making": "The film is modelled by 7 cubic, periodic and stoichiometric cells of 168 atoms, with no surface and no hydrogen of their own. A learned potential cooled each from a melt, at 10 K/ps from 1,900 to 700 K, at no pressure. 1 more of this film's cells was dropped for beginning to crystallise. r²SCAN relaxed the cells to zero pressure, though a cube keeps a shear stress of about 1 GPa, and aged them: it put a vacancy (neutral, and +2) or a proton at each O, or a hydride beside each metal atom, relaxed, undid that and relaxed again, and kept any form that was over 0.04 eV lower with no O–O or metal–metal bond. A wider search can still find lower ones. A sputtered or ALD film isn't made so, and its structure may differ.", "known_errors": "Against PySCF's r²SCAN with all electrons in 11 small molecules, the gradients at In, Ga and Zn were on average 10 to 12% too small with the usual potentials, and 2 to 4% with semicore ones, which free the next s and p shells. With either they were about 4% too small at O, and 3% too large at H. In four cells of amorphous InGaZnO₄, semicore potentials raised In's by 10%, Ga's by 9% and Zn's by 4%. No value here is corrected for that. In five defects' cells with the usual potentials, a cutoff of 600 eV or four k-points moved an element's in r²SCAN by under 1% on average. No larger cell was tried, and no second code has repeated a film.", "lab_check": "Against seven measured couplings of Zn, Ga and O in crystalline oxides and hydroxides, r²SCAN's median miss was 20%, which misses our bar of 15%, LAK's 20% and HSE06's 18%. r²SCAN's were 20 to 26% too small at three Ga, 43% at the one Zn, and up to 17% too large at three O. With semicore potentials, which we tried afterwards, its median miss was 18%. We found none at In or H, or in a film.", "series": "Quadrupole couplings: single H atoms in oxygen vacancies in amorphous In–Ga–Zn oxide (In:Ga:Zn = 3:1:2)", "cell": {"name": "cell 5, site 82", "atoms_with_no_defect": "In36 Ga12 Zn24 O96", "side_Å": 13.01, "film's_density_g/cm³": 6.19}, "charge": "−1", "hydrogen_is": "H on metal", "metals_about_the_vacant_site_in_the_perfect_film": "In3", "atoms_within_4_Å_of_the_defect_or_described_below,_by_their_numbers_in_this_cell,_xyz_in_Å": "the vacant site: 3.06 -3.12 0.33; H 167: 0.00 0.00 0.00; In 1: 2.14 -2.53 -0.69; In 13: -0.89 -1.24 -1.24; In 25: 1.47 0.56 1.24; In 0: 3.31 -1.83 2.09; Ga 39: 4.00 -5.05 -1.01; O 106: 3.95 -5.50 0.75; In 35: 2.07 -4.96 2.01; O 125: 3.19 -0.40 0.53; O 144: -0.08 -2.73 0.00; O 158: 3.36 -3.69 3.02; O 134: 2.70 -4.29 -2.16; O 112: 1.73 2.31 0.00; O 129: 1.19 -5.33 0.18; O 81: -0.01 1.84 2.25; O 109: -1.08 0.40 -2.70; O 95: 4.22 -1.93 -2.14; In 23: -0.17 2.97 0.48; O 163: -1.80 2.47 -0.64; O 93: 1.36 -1.00 2.68; O 133: 0.88 -1.93 -2.43; O 86: -2.92 -1.51 -0.30; Zn 54: -3.04 -0.45 1.23; O 113: 5.64 -4.40 -1.53; O 124: 2.61 0.47 -2.18; In 4: 6.12 -2.32 -1.22; O 127: -1.87 -0.97 2.82; Ga 40: -1.42 2.17 -2.43; Zn 51: -1.55 0.99 3.08; Zn 63: 2.08 2.32 -1.94; O 136: 5.24 -0.82 2.32; O 78: -3.00 1.39 1.81; O 118: 0.18 -4.05 2.59; Ga 42: -0.45 -4.52 -0.09; O 141: 0.27 2.96 -2.56", "about_this_form": ["A wider search in r²SCAN has since found a lower form at this site and charge.", "In r²SCAN this form's highest filled level lies over the conduction edge or within 0.3 eV of it, so in a larger cell the band may take its electrons.", "Its H is bonded as at charge +1, and metals nearby trap the two further electrons. Except in Ga-rich films with no In, such forms nearly always lie over their site's form at +1 in HSE06, even with the Fermi level at the conduction edge.", "The film doesn't go back once this defect is undone, so its changes include a lasting rearrangement."], "nuclei": [{"nucleus": "²H of atom 167", "is": "an H on metal", "neighbours_(and_how_many_O_each_metal_has)": "In at 1.96 Å (5 O), In at 2.00 Å (5 O); nearest O at 2.73 and 2.89 Å", "C_Q_MHz": {"r²SCAN": 0.052, "LAK": 0.055, "HSE06": 0.054}, "η": {"r²SCAN": 0.12, "LAK": 0.12, "HSE06": 0.12}}, {"nucleus": "¹⁷O of atom 118", "is": "the most changed O within 4 Å", "neighbours_(and_how_many_O_each_metal_has)": "Zn at 1.98 Å (5 O), In at 2.06 Å (5 O), In at 2.18 Å (5 O)", "from_the_defect_Å": 3.78, "in_the_perfect_film": "Ga at 1.89 Å (4 O), Zn at 2.02 Å (5 O), In at 2.10 Å (5 O)", "moved_from_there_Å": 0.68, "in_the_perfect_film_in_r²SCAN": {"C_Q_MHz": -4.24, "η": 0.34}, "C_Q_MHz": {"r²SCAN": 5.31, "LAK": 4.92, "HSE06": 5.57}, "η": {"r²SCAN": 0.5, "LAK": 0.49, "HSE06": 0.53}}, {"nucleus": "¹¹⁵In of atom 13", "is": "the nearest metal to an H on metal", "neighbours": "O at 2.10, 2.20, 2.23, 2.24 and 2.25 Å; H at 1.96 Å; nearest metal Zn at 3.08 Å", "from_the_defect_Å": 1.96, "in_the_perfect_film": "O at 2.07, 2.19, 2.22, 2.23, 2.25 and 2.25 Å; nearest metal Zn at 3.05 Å", "moved_from_there_Å": 0.26, "in_the_perfect_film_in_r²SCAN": {"C_Q_MHz": -203, "η": 0.19}, "C_Q_MHz": {"r²SCAN": -154, "LAK": -154, "HSE06": -167}, "η": {"r²SCAN": 0.41, "LAK": 0.41, "HSE06": 0.37}}, {"nucleus": "¹¹⁵In of atom 1", "is": "a metal with a share of the trapped electrons", "neighbours": "O at 2.23, 2.34, 2.36 and 2.60 Å; nearest metal In at 3.09 Å", "from_the_defect_Å": 1.5, "in_the_perfect_film": "O at 2.14, 2.14, 2.15, 2.17, 2.29 and 2.37 Å; nearest metal Ga at 3.03 Å", "moved_from_there_Å": 0.99, "s_electrons_gained_in_r²SCAN": 0.23, "in_the_perfect_film_in_r²SCAN": {"C_Q_MHz": -183, "η": 0.94}, "C_Q_MHz": {"r²SCAN": -292, "LAK": -304, "HSE06": -313}, "η": {"r²SCAN": 0.61, "LAK": 0.56, "HSE06": 0.59}}, {"nucleus": "¹¹⁵In of atom 0", "is": "a metal with a share of the trapped electrons", "neighbours": "O at 2.08, 2.12, 2.19, 2.20 and 2.34 Å; nearest metal Ga at 3.07 Å", "from_the_defect_Å": 2.19, "in_the_perfect_film": "O at 2.07, 2.15, 2.18, 2.19, 2.19 and 2.39 Å; nearest metal Ga at 3.07 Å", "moved_from_there_Å": 0.11, "s_electrons_gained_in_r²SCAN": 0.05, "in_the_perfect_film_in_r²SCAN": {"C_Q_MHz": -229, "η": 0.23}, "C_Q_MHz": {"r²SCAN": -282, "LAK": -275, "HSE06": -301}, "η": {"r²SCAN": 0.42, "LAK": 0.4, "HSE06": 0.4}}], "other_atoms_within_4_Å": {"columns": "the atom (and its neighbours), its distance from the defect in Å, C_Q in MHz in the perfect film in r²SCAN, the same here in r²SCAN, LAK and HSE06, and η here in r²SCAN", "rows": ["In 25 (5 O and 1 H, was 6 O) 2.00 -106 143 144 155 0.79", "Ga 39 (4 O) 2.53 20.8 27.8 28.2 29.1 0.61", "O 106 (In2Ga) 2.58 5.62 6.20 5.83 6.47 0.69", "In 35 (5 O) 2.68 -301 -222 -221 -233 0.44", "O 125 (In2Zn, was In3Zn) 2.73 1.13 1.49 1.37 1.59 0.47", "O 144 (In2Ga, was In3) 2.73 5.03 4.27 3.99 4.32 0.69", "O 158 (In2Ga) 2.77 4.69 4.99 4.55 5.18 0.28", "O 134 (In3GaZn, was In2GaZn) 2.77 -3.22 -3.15 -3.07 -3.21 0.60", "O 112 (In3Zn) 2.89 2.26 1.93 1.85 2.01 0.58", "O 129 (InGaZn) 2.90 3.96 3.69 3.44 3.89 0.63", "O 81 (In2Zn2) 2.91 -1.80 -2.11 -1.98 -2.24 0.12", "O 109 (InGaZn) 2.93 -3.50 -3.57 -3.35 -3.77 0.92", "O 95 (In3Ga) 2.97 1.80 2.63 2.51 2.89 0.33", "In 23 (4 O) 3.01 239 242 238 254 0.16", "O 163 (In2Ga) 3.12 5.91 5.93 5.46 6.20 0.10", "O 93 (In3Zn) 3.17 2.27 -1.83 -1.66 -1.99 0.48", "O 133 (In3Zn) 3.23 1.96 2.42 2.42 2.36 0.81", "O 86 (InZn3) 3.30 1.75 2.15 1.99 2.27 0.36", "Zn 54 (4 O) 3.31 -27.6 -27.7 -27.9 -29.3 0.28", "O 113 (InGaZn) 3.43 3.49 3.05 2.83 3.21 0.73", "O 124 (InGaZn, was In2GaZn) 3.43 -3.46 5.35 5.08 5.53 0.71", "In 4 (5 O) 3.52 -129 -171 -169 -182 0.89", "O 127 (In2Zn2) 3.52 2.34 2.56 2.24 2.79 0.10", "Ga 40 (4 O) 3.55 -12.9 -10.8 -10.8 -11.1 0.80", "Zn 51 (4 O) 3.59 15.9 15.0 15.3 15.1 0.62", "Zn 63 (4 O) 3.67 13.3 -12.5 -12.7 -12.8 0.87", "O 136 (In2Zn2) 3.75 -0.66 -1.03 -1.08 -0.91 0.80", "O 78 (In2Zn2) 3.76 2.65 -2.50 -2.28 -2.65 0.87", "Ga 42 (4 O) 3.80 15.2 17.6 17.9 -18.4 1.00", "O 141 (InGaZn) 3.92 4.76 5.21 4.88 5.42 0.66"]}, "run_times": ["r²SCAN ground state, with core levels and field gradients, in VASP, 2 runs (168 atoms): 559 to 627 s each on 16 vCPUs (AMD EPYC, Intel Xeon).", "LAK ground state, with core levels and field gradients, in VASP (168 atoms): 955 s on 16 vCPUs (AMD EPYC).", "HSE06 ground state, with core levels and field gradients, in VASP (168 atoms): 2,712 s on 16 vCPUs (Intel Xeon)."]}